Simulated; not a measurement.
{"subject": "Diffusion of one Co adatom on one layer of pseudomorphic Ti on Ta(110)", "series": ["Adatoms on one layer of pseudomorphic Ti on Ta(110), in which the adatom changes", "Co adatoms on Ta(110), with a pseudomorphic cap beneath them, in which the cap changes"], "substrate": "The cell has Ta₄₈Ti₁₆ and one adatom, in 11.37 × 11.37 Å at 109°, and is 22.4 Å high. It was cut from the bcc crystal (a = 3.281 Å in PBEsol), with close-packed rows along x, and its lowest 32 atoms are held. The added element's arrangement is a chosen model, begun on the sites that continue the metal's own stacking, and wasn't compared with others, such as mixed, clustered or misfitted ones. In PBEsol the slab's moments of over 0.3 μB are all parallel. The clean slab was relaxed in each semilocal method, also from one random shake, which found nothing lower by over 0.02 eV. No other reconstruction was tried, whatever the real face does.", "method": {"PBEsol": "Plane-wave PAW in the DFT code, with a cutoff of 420 eV (the middle of a smooth one), 3 × 3 k-points centred on Γ, Gaussian smearing of 0.15 eV extrapolated to zero, and a dipole correction. Spin is collinear, with a free moment. Each site and saddle is converged to 0.03 eV/Å on DFT's own forces, and each saddle's DFT curvature along its path is negative or nearly zero, unless a doubt says otherwise. Forces had an SCF tolerance of 1e-6 eV an atom, which is looser than the default. Each energy had the default, and the program's search for lower electronic states. In a magnetic slab that search keeps the order of the slab's moments.", "r²SCAN+rVV10": "Converged in the same way at its own lattice constant (+0.4%), with a cutoff of 510 eV. Its points began at PBEsol's, and it had no search of its own for other sites or paths.", "RPBE": "Converged in the same way at its own lattice constant (+1.8%), with a cutoff of 420 eV. Its points began at PBEsol's, and it had no search of its own for other sites or paths.", "search": "The learned potential PET-OMat-S v1.0.0, corrected to this case's 19 PBEsol points, proposed the structures. From 6 unlike places it found 1 site and traced 2 paths between sites, and 1 exchange with one surface atom, of which DFT followed the lowest if it came within about 0.6 eV of the hops. Every energy here is DFT's, but which sites a saddle joins, and the stability of each point in other directions, rest on that corrected potential.", "left_out": "The energies have no zero-point or thermal part, and no spin–orbit coupling. The cell is neutral, and the surface has no defects but those named."}, "known_errors": ["No measurement on a strained, capped, alloyed or partly covered metal was compared. Against 87 measured barriers on flat faces, mostly of metals, r²SCAN+rVV10's median error is 26% (0.08 eV), more often too high than too low, which misses our mark of 20%. Between cases that share an adatom or a substrate and differ by over 0.1 eV, it has the right order in 169 of 186 pairs, with a mean error of 47% of the mean difference. The measurements have errors too, and those of different laboratories sometimes differ severalfold. On the 67 that all three have, the median errors are 25% in r²SCAN+rVV10, 26% in PBEsol and 19% in RPBE.", "Against 26 measured adsorption energies of metal atoms, nearly all on metals, r²SCAN+rVV10's median error is 26% (0.53 eV; always guessing the measured median gives 15%), and it binds too strongly in 21. That misses our mark of 10%.", "A harder search from other starts, begun on another potential, was made for 24 random cases of this sort. It changed none of 31 barriers by over 0.03 eV, and 2 more had a value in only one of the searches. Rearranged structures are only met by chance, and it met one over 0.1 eV below the usual search's lowest in 1 of those cases. In one its lowest site was 1.6 eV (20%) higher.", "In 15 random cases on flat metals, two more layers with a finer k-mesh and more vacuum changed barriers by a mean of 0.01 eV (2% of their mean size) and at most 0.03 eV, and adsorption energies by a mean of 0.04 eV (1% or less of their mean size) and at most 0.14 eV. In 1 case the larger cell gave no barrier. In one more the two cells' lowest sites were unlike structures, 2.8 eV apart.", "In 11 random cases on flat metals, a wider cell changed barriers by a mean of 0.01 eV (3% of their mean size) and at most 0.07 eV, and adsorption energies by a mean of 0.04 eV (1% of their mean size) and at most 0.11 eV. In one more the two cells' lowest sites were unlike structures, 1.1 eV apart."], "meanings": "An adsorption energy is from the clean slab and the free atom, and is negative where the atom binds. A barrier for hopping is the highest saddle on the lowest route that was found from the adatom's lowest site to a copy of it, less that site's energy. A structure counts as rearranged, and not as a site, if an atom of the slab has left its place, or if the adatom lies over 2 Å below where it would touch the slab from above (by covalent radii). In an exchange the adatom takes a surface atom's place, and that atom becomes the adatom. Its barrier also counts from the lowest site.", "doubts": ["Some of these results are doubtful; see the notes after them."], "energies_eV": {"barrier for hopping, in the easiest direction": {"PBEsol": 0.274, "r²SCAN+rVV10": 0.476, "RPBE": 0.331}, "barrier for exchange with a surface atom": {"PBEsol": 0.806, "r²SCAN+rVV10": 1.062, "RPBE": 1.086}, "adsorption energy": {"PBEsol": -5.515, "r²SCAN+rVV10": -4.284, "RPBE": -4.166}}, "agreement_between_methods": ["The barrier for hopping spans 0.202 eV among these 3 methods, or 56% of their mean size.", "The adsorption energy spans 1.349 eV among these 3 methods, or 29% of their mean size.", "Of the easiest hop and exchange, the easiest hop is lower in PBEsol, r²SCAN+rVV10 and RPBE.", "They agree on the sign of each energy that more than one of them gives."], "rates_per_second": {"about": "At 25, 100, 250 and 400 °C, for crossing one copy of that saddle from the site that its barrier counts from, by transition-state theory with no tunnelling or recrossing. Every method takes PBEsol's prefactors, which treat the adatom alone, on a held slab, as a quantum harmonic oscillator. The prefactors haven't been checked against measurements, and an error of 0.1 eV in a barrier changes a rate 49-fold at 25 °C and 5.6-fold at 400 °C.", "hopping, in the easiest direction": {"prefactor": "1.7e12, 1.7e12, 1.7e12, 1.7e12 (from vibrations of 1.8, 3.9 and 6.8 THz at the site, and 3.9 and 6.9 THz across the saddle)", "PBEsol": "4.0e7, 3.4e8, 4.0e9, 1.5e10", "r²SCAN+rVV10": "1.6e4, 6.5e5, 4.5e7, 4.7e8", "RPBE": "4.4e6, 5.9e7, 1.1e9, 5.8e9", "fastest_over_slowest": "2.6e3, 5.3e2, 88, 33"}, "exchange with a surface atom": {"prefactor": "1.7e12, 1.7e12, 1.7e12, 1.7e12 (assumed to be that for hopping in the easiest direction, so these rates may be tenfold off or more)", "PBEsol": "4.1e-2, 2.3e1, 3.0e4, 1.6e6", "r²SCAN+rVV10": "1.9e-6, 7.9e-3, 1.0e2, 1.9e4", "RPBE": "7.6e-7, 3.7e-3, 6.0e1, 1.3e4", "fastest_over_slowest": "5.4e4, 6.0e3, 5.0e2, 1.2e2"}}, "routes_in_PBEsol": {"barrier for hopping, in the easiest direction": "Routes of this height span the whole plane. On the corrected potential one of them has 1 move, of 2.8 Å, and advances by (2.8, 0.0) Å.", "barrier for exchange with a surface atom": "On the corrected potential the Ti atom that is pushed out ends 2.4 Å from where the adatom was, along [001]."}, "sites_and_saddles_in_PBEsol": {"lowest site": {"place": "a long bridge (the lattice's own site)", "nearest_neighbours_A": "2 Ti at 2.23, 2 Ti at 2.64", "height_over_the_clean_slab's_outermost_atom_A": 1.5, "most_displaced_atom_of_the_slab": "Ti, by 0.15 Å", "adatom's_Bader_charge_e": -1.0, "adatom's_Hirshfeld_moment_muB_along_the_top_layer's": 0.0, "change_in_the_work_function_eV": 0.04, "atoms_around_the_adatom_A": "Co 0.00 0.00 0.00; Ti -0.92 -1.29 -1.57; Ti 0.91 1.30 -1.57; Ti 1.84 -1.30 -1.37; Ti -1.85 1.31 -1.37; Ta 0.00 0.00 -3.75"}, "saddle of the hop": {"energy_over_the_lowest_site_eV": 0.274, "place": "a short bridge", "nearest_neighbours_A": "2 Ti at 2.18", "height_over_the_clean_slab's_outermost_atom_A": 1.58, "most_displaced_atom_of_the_slab": "Ti, by 0.36 Å", "adatom's_Bader_charge_e": -0.97, "adatom's_Hirshfeld_moment_muB_along_the_top_layer's": -0.04, "change_in_the_work_function_eV": 0.09, "adatom's_rough_share_of_the_motion_along_the_path": 0.85, "atoms_around_the_adatom_A": "Co 0.00 0.00 0.00; Ti -0.63 1.34 -1.60; Ti 0.66 -1.33 -1.59; Ti -2.07 -1.16 -1.45; Ti 2.10 1.17 -1.45; Ti -3.47 1.34 -1.55; Ti 3.50 -1.33 -1.55; Ta -1.42 0.00 -3.80; Ta 1.44 0.01 -3.80"}, "saddle of the exchange": {"energy_over_the_lowest_site_eV": 0.806, "nearest_neighbours_A": "2 Ti at 2.16, 1 Ti at 2.32, 1 Ti at 2.41, 1 Ta at 2.46", "height_over_the_clean_slab's_outermost_atom_A": 0.35, "most_displaced_atom_of_the_slab": "Ti, by 0.50 Å", "adatom's_Bader_charge_e": -1.36, "adatom's_Hirshfeld_moment_muB_along_the_top_layer's": 0.01, "change_in_the_work_function_eV": 0.28, "adatom's_rough_share_of_the_motion_along_the_path": 0.52, "atoms_around_the_adatom_A": "Co 0.00 0.00 0.00; Ti 1.49 1.55 -0.24; Ti -0.95 -1.93 -0.24; Ti -1.89 1.34 -0.15; Ti 1.96 -1.38 -0.27; Ta 0.32 -0.22 -2.43; Ta -0.65 2.45 -2.43; Ta -2.53 -0.20 -2.43; Ti -3.66 -1.46 -0.30; Ti 0.15 3.95 -0.30; Ta 1.24 -2.91 -2.48; Ta 3.15 -0.20 -2.48; Ta -1.61 -2.91 -2.56; Ta 2.21 2.49 -2.56"}, "end of the exchange": {"nearest_neighbours_A": "1 Ti at 2.08, 1 Ta at 2.47, 1 Ta at 2.51", "height_over_the_clean_slab's_outermost_atom_A": -0.34, "most_displaced_atom_of_the_slab": "Ti, by 1.78 Å, with its neighbours 1 Co at 2.08 Å", "place": "in the place of the atom that it pushed out", "adatom's_Bader_charge_e": -1.56, "adatom's_Hirshfeld_moment_muB_along_the_top_layer's": 0.01, "change_in_the_work_function_eV": -0.19, "atoms_around_the_adatom_A": "Co 0.00 0.00 0.00; Ti -0.44 -0.62 1.93; Ta -0.92 -1.31 -1.89; Ta 0.98 1.38 -1.85; Ti 2.52 -0.05 0.38; Ti -0.88 2.36 0.38; Ti -2.75 0.09 0.36; Ti 1.00 -2.57 0.36; Ta -1.91 1.38 -1.86; Ta 1.94 -1.34 -1.86; Ti -1.78 -2.51 0.34; Ti 1.91 2.70 0.29; Ta 0.02 0.03 -4.11"}}, "clean_surface": {"work_function_eV": {"PBEsol": 4.09, "r²SCAN+rVV10": 3.98, "RPBE": 3.82}, "top_layer's_d_band_centre_from_the_Fermi_level_eV": {"PBEsol": {"Ti": 1.25}}, "largest_Hirshfeld_moment_of_an_atom_muB": {"PBEsol": 0.93, "r²SCAN+rVV10": 1.57, "RPBE": 1.26}}, "free_atom": {"moment_muB": {"PBEsol": 3.0, "r²SCAN+rVV10": 3.0, "RPBE": 3.0}}, "notes_on_the_results": {"doubts": ["For the end of the exchange, the program warned in PBEsol that it couldn't confirm the electronic state as the lowest.", "The methods give the adatom unlike spins at its lowest site, with 0.0 μB in PBEsol, 1.5 μB in r²SCAN+rVV10 and 0.4 μB in RPBE."]}, "run_times": ["r²SCAN+rVV10 relaxation of a bulk metal in the DFT code (1 atoms): 12 s on 8 vCPUs (AMD EPYC).", "r²SCAN+rVV10 relaxation of a clean slab (64 atoms): 2,351 s on 16 vCPUs (AMD EPYC).", "PBEsol relaxation of a bulk metal in the DFT code (1 atoms): 8 s on 8 vCPUs (AMD EPYC).", "PBEsol relaxation of a clean slab, 2 runs (64 atoms): 83 to 678 s each on 16 vCPUs (AMD EPYC).", "search for sites and paths on the learned potential PET-OMat-S v1.0.0 (65 atoms): 125 s on 8 vCPUs (AMD EPYC).", "PBEsol single points that steer the search in the DFT code, 4 runs (65 atoms): 861 to 1,881 s each on 16 vCPUs (AMD EPYC, Intel Xeon, Intel Xeon 6975P-C, Intel Xeon Platinum 8488C).", "search for sites and paths on the learned potential PET-OMat-S v1.0.0, corrected to the DFT points so far, 2 runs (65 atoms): 235 to 248 s each on 8 vCPUs (AMD EPYC).", "PBEsol points that settle a minimum, and its search for lower states, in the DFT code, 2 runs (65 atoms): 2,363 to 2,962 s each on 16 vCPUs (Intel Xeon).", "PBEsol points that settle a saddle, and its search for lower states, in the DFT code, 2 runs (65 atoms): 1,620 to 1,988 s each on 16 vCPUs (Intel Xeon, Intel Xeon 6975P-C).", "PBEsol single point of a clean slab, with the search for lower states, in the DFT code (64 atoms): 711 s on 16 vCPUs (AMD EPYC).", "PBEsol states of a free atom in the DFT code (1 atoms): 26 s on 8 vCPUs (AMD EPYC).", "PBEsol single points for the adatom's vibrations in the DFT code, 2 runs (65 atoms): 718 to 1,640 s each on 16 vCPUs (AMD EPYC, Intel Xeon Platinum 8488C).", "r²SCAN+rVV10 single point of a clean slab, with the search for lower states, in the DFT code (64 atoms): 1,070 s on 16 vCPUs (AMD EPYC).", "r²SCAN+rVV10 states of a free atom in the DFT code (1 atoms): 152 s on 8 vCPUs (AMD EPYC).", "r²SCAN+rVV10 points that settle a minimum, and its search for lower states, in the DFT code (65 atoms): 2,401 s on 16 vCPUs (AMD EPYC).", "r²SCAN+rVV10 points that settle a saddle, and its search for lower states, in the DFT code, 2 runs (65 atoms): 2,850 to 4,926 s each on 16 vCPUs (AMD EPYC, Intel Xeon).", "RPBE relaxation of a bulk metal in the DFT code (1 atoms): 9 s on 8 vCPUs (AMD EPYC).", "RPBE relaxation of a clean slab, 2 runs (64 atoms): 87 to 438 s each on 16 vCPUs (AMD EPYC).", "RPBE single point of a clean slab, with the search for lower states, in the DFT code (64 atoms): 516 s on 16 vCPUs (Intel Xeon).", "RPBE states of a free atom in the DFT code (1 atoms): 30 s on 8 vCPUs (AMD EPYC).", "RPBE points that settle a minimum, and its search for lower states, in the DFT code (65 atoms): 1,640 s on 16 vCPUs (Intel Xeon 6975P-C).", "RPBE points that settle a saddle, and its search for lower states, in the DFT code, 2 runs (65 atoms): 1,692 to 2,717 s each on 16 vCPUs (AMD EPYC 9755, Intel Xeon 6975P-C)."]}